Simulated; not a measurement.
{"material": "Y₅Ge₃ on AlAs(001)", "family": "metallic compounds on III–V and II–VI semiconductors", "design": {"semiconductor": "AlAs", "face": "(001)", "contact": "Y5Ge3"}, "name": "Y₅Ge₃ on AlAs(001)", "semiconductor": "AlAs", "semiconductor_face": "(001)", "contact": "Y5Ge3", "contact_structure": "Mn₅Si₃ type", "contact_space_group": "P6_3/mcm", "spin": "none, so any magnetic order is left out", "terminating_element": null, "segregated_element": null, "method": "Periodic cells of alternating semiconductor and contact, each with two interfaces and its own orientation of the contact, which takes the strain. The learned potential PET-MAD chose each cell's endings and arrangement. Our DFT code then relaxed all but the semiconductor's middle in r²SCAN (PAW, 480 eV). A barrier joins r²SCAN's Fermi level to the bulk's HSE06 band edges through the electrostatic potential in that middle, with spin–orbit coupling in the valence edge. It and the interface energy are means of the cell's two interfaces. The interface energy is against the bulk semiconductor and the strained contact, whose strain energy is the learned potential's, at the chemical potentials given, and against the pure element for any added atoms. A relaxation has settled once its forces are under 0.12 eV/Å and the next step promises under 0.03 eV, or once they are under 0.35 eV/Å and two steps have gained under 0.03 eV.", "check_against_measurements": {"summary": "This method failed its comparison with measurements on such contacts. Against 47 published barriers of cleanly laid contacts on III–V crystals, nearly all pure metals and two on an antimony-covered face, it was 0.30 eV off (root mean square), and 0.19 eV too low on average. The difference between two contacts on one crystal was 0.22 eV off, which is worse than the 0.17 eV of predicting none, though the difference between two semiconductors under one metal did beat that. These compounds, the ordered alloys and interface energies are unchecked. So these values are this method's, and aren't known to be a real contact's.", "properties": {}}, "notes": ["arsenic's chemical potential is against its layers as r²SCAN relaxed them, which lie much further apart than in grey arsenic", "every interface is clean and at 0 K; the search lets the outer 3 to 4 Å of each crystal mix, which for a reactive metal can take up most or all of the contact, as that may be only 11 Å thick", "the search is short and can miss the lowest arrangement, and the barriers have no image lowering or band bending", "the k-mesh is shifted to leave out the zone's centre, so states at a band's very edge aren't sampled; a negative barrier means that the Fermi level lies in the band, and its size is rough", "VASP supplied the band edges' small steps from the k-mesh to the true extrema, and the spin–orbit shift"], "caution": "Some of these results are doubtful; see the notes after them.", "electron_barrier_eV": 0.41, "hole_barrier_eV": 1.58, "hse06_band_gap_eV": 1.99, "interface_energy_J_per_m2": -0.15, "values_are": "means over the cells", "cells_without_a_result": 0, "barrier_standard_error_eV": 0.14, "barrier_standard_error_is": "from the 0.14 eV by which such a contact's cells usually scatter", "chemical_potentials_against_the_elements_eV": {"Al": -0.63, "As": -0.63, "Y": -0.76, "Ge": -1.27}, "cells": [{"contact_face": "(10-10)", "contact_strains_percent": [-5.5, -6.5], "area_angstrom2": 96.7, "formula": "Al47As53Ge16Y42", "electron_barrier_eV": 0.41, "hole_barrier_eV": 1.58, "interface_energy_J_per_m2": -0.15, "k_mesh": [4, 2, 1], "largest_force_eV_per_angstrom": 0.118, "relaxation_settled": true, "thickest_mixed_layer_angstrom": 2.4, "contact_atoms": 58, "contact_atoms_over_3.6_angstrom_from_the_semiconductors": 32, "structure_from_the_learned_potential": {"lattice_angstrom": [[8.028, 0.0, 0.0], [0.0, 12.041, 0.0], [2.459, 1.511, 38.446]], "species": ["Ge", "Y", "Y", "Ge", "Ge", "Ge", "Y", "Y", "Y", "Y", "Y", "Y", "As", "Y", "As", "Y", "As", "As", "As", "Y", "Y", "Al", "Al", "Y", "Al", "Al", "Al", "As", "As", "As", "As", "As", "As", "Al", "Al", "Al", "Al", "Al", "Al", "As", "As", "As", "As", "As", "As", "Al", "Al", "Al", "Al", "Al", "Al", "As", "As", "As", "As", "As", "As", "Al", "Al", "Al", "Al", "Al", "Al", "As", "As", "As", "As", "As", "As", "Al", "Al", "Al", "Al", "Al", "Al", "As", "As", "As", "As", "As", "As", "Al", "Al", "Al", "Al", "Al", "Al", "As", "As", "As", "As", "As", "As", "Al", "Al", "Al", "Al", "Al", "Al", "As", "As", "As", "As", "As", "As", "Al", "Al", "Al", "Al", "Al", "Al", "Y", "Y", "As", "As", "As", "As", "As", "Y", "Y", "As", "Y", "Y", "Y", "Y", "Y", "Y", "Y", "Ge", "Ge", "Ge", "Ge", "Y", "Y", "Y", "Y", "Y", "Y", "Y", "Y", "Y", "Y", "Ge", "Ge", "Ge", "Ge", "Ge", "Ge", "Ge", "Ge", "Y", "Y", "Y", "Y", "Y", "Y", "Y", "Y"], "cartesian_positions_angstrom": [[6.766, 4.162, -15.465], [1.597, 4.212, -15.377], [5.612, 1.316, -15.263], [6.783, 10.264, -15.254], [0.473, 1.168, -15.209], [0.569, 7.253, -15.208], [1.562, 10.185, -15.188], [5.739, 7.014, -15.127], [4.46, 10.302, -13.755], [2.772, 6.838, -13.364], [2.568, 1.488, -13.3], [7.228, 3.654, -12.649], [1.958, 4.21, -12.616], [7.634, 11.918, -12.446], [5.288, 1.589, -12.411], [7.774, 8.078, -12.296], [5.513, 6.112, -12.201], [2.036, 10.062, -12.142], [5.851, 9.958, -11.501], [4.076, 3.924, -10.791], [4.005, 8.095, -10.503], [1.527, 6.062, -10.464], [1.583, 1.928, -10.475], [4.077, 11.978, -10.428], [6.752, 6.03, -9.947], [1.327, 10.06, -9.642], [6.779, 10.09, -9.292], [1.921, 3.992, -8.851], [6.084, 3.929, -8.779], [2.001, 7.939, -8.514], [1.995, 0.132, -8.509], [6.045, 0.228, -8.469], [6.027, 7.918, -8.395], [4.012, 4.029, -7.28], [8.021, 3.991, -7.237], [8.024, 0.066, -7.051], [4.042, 12.062, -7.033], [0.046, 7.984, -7.006], [3.969, 7.989, -6.997], [4.007, 2.077, -5.724], [3.998, 5.942, -5.706], [4.008, 10.034, -5.67], [8.04, 2.069, -5.684], [8.039, 5.943, -5.697], [8.032, 10.049, -5.689], [6.021, 10.034, -4.257], [6.021, 2.007, -4.257], [6.021, 6.021, -4.257], [2.007, 10.034, -4.257], [2.007, 2.007, -4.257], [2.007, 6.021, -4.257], [6.021, 0.0, -2.838], [6.021, 4.014, -2.838], [6.021, 8.028, -2.838], [2.007, 12.041, -2.838], [2.007, 4.014, -2.838], [2.007, 8.028, -2.838], [0.0, 8.028, -1.419], [0.0, 0.0, -1.419], [0.0, 4.014, -1.419], [4.014, 8.028, -1.419], [4.014, 0.0, -1.419], [4.014, 4.014, -1.419], [0.0, 10.034, 0.0], [0.0, 2.007, 0.0], [0.0, 6.021, 0.0], [4.014, 10.034, 0.0], [4.014, 2.007, 0.0], [4.014, 6.021, 0.0], [2.007, 6.021, 1.419], [2.007, 10.034, 1.419], [2.007, 2.007, 1.419], [6.021, 6.021, 1.419], [6.021, 10.034, 1.419], [6.021, 2.007, 1.419], [2.007, 8.028, 2.838], [2.007, 0.0, 2.838], [2.007, 4.014, 2.838], [6.021, 8.028, 2.838], [6.021, 0.0, 2.838], [6.021, 4.014, 2.838], [4.014, 4.014, 4.257], [4.014, 8.028, 4.257], [4.014, 0.0, 4.257], [8.028, 4.014, 4.257], [8.028, 8.028, 4.257], [8.028, 0.0, 4.257], [3.903, 6.068, 5.632], [3.961, 10.043, 5.785], [4.103, 1.962, 5.671], [7.983, 6.059, 5.689], [8.079, 10.028, 5.774], [8.132, 1.963, 5.641], [5.896, 6.179, 6.975], [6.156, 1.914, 7.03], [2.098, 1.826, 7.059], [6.029, 10.115, 7.114], [1.955, 5.98, 7.11], [1.993, 10.017, 7.351], [5.871, 4.057, 8.078], [1.894, 3.854, 8.303], [5.835, 8.152, 8.6], [6.214, 0.028, 8.67], [2.2, 0.048, 8.804], [1.827, 7.849, 8.832], [4.047, 3.335, 9.5], [6.74, 4.959, 10.076], [0.193, 0.657, 10.127], [3.914, 7.746, 10.178], [7.668, 7.576, 10.242], [4.27, 0.796, 10.229], [1.595, 5.159, 10.598], [6.023, 10.223, 10.936], [4.419, 5.506, 11.158], [7.699, 2.869, 11.2], [0.32, 11.493, 12.404], [3.76, 8.934, 12.424], [3.648, 2.651, 12.874], [6.037, 1.077, 12.958], [6.096, 7.314, 13.001], [0.482, 5.774, 13.06], [6.075, 4.175, 13.248], [3.124, 11.707, 13.256], [0.976, 8.731, 13.275], [1.075, 2.72, 13.734], [3.108, 5.691, 13.815], [0.044, 11.614, 15.438], [4.084, 8.827, 15.445], [5.144, 11.777, 15.526], [7.018, 8.653, 15.534], [6.931, 2.58, 15.57], [5.262, 5.808, 15.588], [3.992, 2.622, 15.669], [0.153, 5.744, 15.747], [1.108, 8.728, 17.374], [1.054, 2.658, 17.441], [3.043, 11.712, 17.376], [3.09, 5.721, 17.439], [6.074, 1.166, 18.151], [6.103, 7.229, 18.153], [6.088, 10.213, 18.106], [6.08, 4.184, 18.11], [3.643, 8.737, 18.474], [3.626, 2.675, 18.556], [0.51, 11.702, 18.462], [0.522, 5.691, 18.58], [4.533, 11.721, 20.243], [4.522, 5.691, 20.175], [7.663, 8.715, 20.239], [7.628, 2.696, 20.219], [2.091, 10.216, 20.612], [2.083, 4.171, 20.582], [2.067, 1.176, 20.605], [2.094, 7.228, 20.575], [5.14, 8.759, 21.384], [5.098, 2.632, 21.393], [7.116, 11.698, 21.277], [7.055, 5.707, 21.288]]}, "structure_relaxed_in_r2scan": {"lattice_angstrom": [[8.028, 0.0, 0.0], [0.0, 12.041, 0.0], [2.446, 1.527, 38.412]], "species": ["Ge", "Y", "Y", "Ge", "Ge", "Ge", "Y", "Y", "Y", "Y", "Y", "Y", "As", "Y", "As", "Y", "As", "As", "As", "Y", "Y", "Al", "Al", "Y", "Al", "Al", "Al", "As", "As", "As", "As", "As", "As", "Al", "Al", "Al", "Al", "Al", "Al", "As", "As", "As", "As", "As", "As", "Al", "Al", "Al", "Al", "Al", "Al", "As", "As", "As", "As", "As", "As", "Al", "Al", "Al", "Al", "Al", "Al", "As", "As", "As", "As", "As", "As", "Al", "Al", "Al", "Al", "Al", "Al", "As", "As", "As", "As", "As", "As", "Al", "Al", "Al", "Al", "Al", "Al", "As", "As", "As", "As", "As", "As", "Al", "Al", "Al", "Al", "Al", "Al", "As", "As", "As", "As", "As", "As", "Al", "Al", "Al", "Al", "Al", "Al", "Y", "Y", "As", "As", "As", "As", "As", "Y", "Y", "As", "Y", "Y", "Y", "Y", "Y", "Y", "Y", "Ge", "Ge", "Ge", "Ge", "Y", "Y", "Y", "Y", "Y", "Y", "Y", "Y", "Y", "Y", "Ge", "Ge", "Ge", "Ge", "Ge", "Ge", "Ge", "Ge", "Y", "Y", "Y", "Y", "Y", "Y", "Y", "Y"], "cartesian_positions_angstrom": [[6.82, 4.159, -15.515], [1.675, 4.215, -15.351], [5.575, 1.337, -15.25], [6.843, 10.219, -15.198], [0.445, 1.156, -15.177], [0.537, 7.259, -15.217], [1.616, 10.19, -15.188], [5.696, 6.932, -15.098], [4.508, 10.27, -13.762], [2.743, 6.85, -13.371], [2.572, 1.498, -13.313], [7.193, 3.646, -12.749], [1.888, 4.206, -12.543], [7.637, 11.9, -12.497], [5.292, 1.578, -12.385], [7.723, 8.08, -12.386], [5.54, 6.065, -12.184], [2.056, 10.042, -12.107], [5.871, 9.968, -11.462], [4.086, 3.923, -10.815], [3.991, 8.08, -10.537], [1.515, 6.039, -10.454], [1.574, 1.951, -10.467], [4.074, 11.962, -10.437], [6.77, 6.047, -9.943], [1.357, 10.071, -9.609], [6.779, 10.105, -9.257], [1.923, 3.984, -8.807], [6.068, 3.951, -8.741], [2.01, 7.924, -8.487], [1.991, 0.161, -8.486], [6.032, 0.25, -8.44], [6.028, 7.921, -8.374], [4.009, 4.041, -7.284], [8.016, 3.987, -7.238], [8.017, 0.062, -7.05], [4.036, 12.069, -7.029], [0.047, 7.972, -7.006], [3.978, 8.0, -6.994], [4.007, 2.085, -5.705], [3.998, 5.952, -5.685], [4.009, 10.042, -5.654], [8.037, 2.064, -5.67], [8.04, 5.939, -5.681], [8.031, 10.043, -5.679], [6.021, 10.034, -4.257], [6.021, 2.007, -4.257], [6.021, 6.021, -4.257], [2.007, 10.034, -4.257], [2.007, 2.007, -4.257], [2.007, 6.021, -4.257], [6.021, 0.0, -2.838], [6.021, 4.014, -2.838], [6.021, 8.028, -2.838], [2.007, 12.041, -2.838], [2.007, 4.014, -2.838], [2.007, 8.028, -2.838], [0.0, 8.028, -1.419], [0.0, 0.0, -1.419], [0.0, 4.014, -1.419], [4.014, 8.028, -1.419], [4.014, 0.0, -1.419], [4.014, 4.014, -1.419], [0.0, 10.034, 0.0], [0.0, 2.007, 0.0], [0.0, 6.021, 0.0], [4.014, 10.034, 0.0], [4.014, 2.007, 0.0], [4.014, 6.021, 0.0], [2.007, 6.021, 1.419], [2.007, 10.034, 1.419], [2.007, 2.007, 1.419], [6.021, 6.021, 1.419], [6.021, 10.034, 1.419], [6.021, 2.007, 1.419], [2.007, 8.028, 2.838], [2.007, 0.0, 2.838], [2.007, 4.014, 2.838], [6.021, 8.028, 2.838], [6.021, 0.0, 2.838], [6.021, 4.014, 2.838], [4.014, 4.014, 4.257], [4.014, 8.028, 4.257], [4.014, 0.0, 4.257], [8.028, 4.014, 4.257], [8.028, 8.028, 4.257], [8.028, 0.0, 4.257], [3.912, 6.061, 5.622], [3.958, 10.046, 5.758], [4.102, 1.963, 5.665], [7.998, 6.056, 5.678], [8.087, 10.028, 5.747], [8.123, 1.966, 5.63], [5.911, 6.162, 6.977], [6.156, 1.926, 7.049], [2.091, 1.827, 7.066], [6.033, 10.114, 7.094], [1.971, 5.991, 7.129], [1.996, 10.019, 7.354], [5.914, 4.062, 8.119], [1.886, 3.857, 8.292], [5.856, 8.14, 8.548], [6.185, 0.017, 8.643], [2.155, 0.042, 8.797], [1.87, 7.871, 8.821], [4.039, 3.356, 9.49], [6.742, 4.984, 10.148], [0.145, 0.642, 10.16], [3.971, 7.74, 10.206], [7.684, 7.591, 10.206], [4.221, 0.825, 10.181], [1.615, 5.159, 10.615], [6.012, 10.219, 10.934], [4.414, 5.486, 11.145], [7.701, 2.87, 11.191], [0.292, 11.467, 12.412], [3.765, 8.959, 12.434], [3.628, 2.676, 12.815], [5.995, 1.073, 12.942], [6.143, 7.331, 12.994], [0.486, 5.757, 13.044], [6.071, 4.197, 13.29], [3.041, 11.73, 13.41], [1.037, 8.712, 13.387], [1.06, 2.759, 13.742], [3.127, 5.676, 13.831], [0.062, 11.628, 15.422], [4.064, 8.83, 15.438], [5.164, 11.773, 15.498], [6.992, 8.672, 15.521], [6.902, 2.569, 15.565], [5.28, 5.827, 15.599], [3.968, 2.614, 15.629], [0.165, 5.771, 15.727], [1.083, 8.749, 17.366], [1.049, 2.647, 17.417], [3.074, 11.707, 17.366], [3.104, 5.726, 17.443], [6.087, 1.173, 18.142], [6.087, 7.234, 18.16], [6.096, 10.22, 18.075], [6.072, 4.184, 18.062], [3.638, 8.753, 18.45], [3.624, 2.664, 18.53], [0.517, 11.712, 18.431], [0.518, 5.69, 18.558], [4.537, 11.732, 20.268], [4.525, 5.688, 20.163], [7.659, 8.713, 20.251], [7.623, 2.705, 20.216], [2.076, 10.225, 20.616], [2.096, 4.171, 20.562], [2.039, 1.166, 20.578], [2.101, 7.234, 20.554], [5.119, 8.776, 21.373], [5.07, 2.638, 21.378], [7.139, 11.695, 21.243], [7.066, 5.712, 21.284]]}}], "notes_on_the_results": {"notes": ["in cell 1 the two interfaces together are rich in the semiconductor's anions, as the search could choose among a face's endings and add atoms; a real contact with fewer to draw on could have another barrier", "the chemical potentials given are in the middle of the range that the two crystals allow; the search could add or remove atoms at those, as if from a reservoir, and the interface energy includes what that gained; had the two crystals been their only source, with pure elements left over, the same cells would give about 1.1 J/m², or less if those elements reacted in turn", "in its cell the two crystals have mixed, so the interface isn't abrupt: the barrier there is that of the mixed layer found, and not of the contact's own crystal and face, and the interface energy includes the heat of that reaction, as far as this thin cell and short search let it go"]}, "run_times": ["structure search with the learned potential PET-MAD (158 atoms): 739 s on 16 vCPUs (AMD EPYC).", "r²SCAN relaxation in our DFT code (158 atoms): 190 s on 16 vCPUs (Intel Xeon).", "r²SCAN single point in our DFT code (158 atoms): 1,058 s on 16 vCPUs (Intel Xeon)."]}